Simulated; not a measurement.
{"formula": "Rh3In", "space_group": "I4/mmm", "property": "band gap", "method": {"name": "HSE06, without phonons or spin–orbit coupling", "program": "dft", "known_error": "In our tests HSE06 closed several narrow gaps, of up to 0.3 eV, and an optical one of 0.75 eV. A zero can also be false where the real crystal has a lower symmetry."}, "caution": "The crystal's structure or ground state is in some doubt; see the notes after the results.", "structure": {"cell": {"a": 3.956, "c": 7.7}, "sites": [["Rh", "2a", 0, 0, 0], ["Rh", "4d", 0, 0.5, 0.25], ["In", "2b", 0, 0, 0.5]], "relaxed_in": "r²SCAN", "starting_structure": "a calculated one from the Alexandria database"}, "values": {"band_gap_eV": 0.0, "band_gap_with_spin_orbit_eV": null}, "ground_state": {"method": "r²SCAN", "program": "dft", "energy_above_hull_meV_per_atom": 44, "band_gap_eV": 0.0, "magnetic_order": "none"}, "notes_on_the_results": {"notes": ["HSE06 with spin–orbit coupling wasn't run, since so plain a metal would have no gap with it either.", "The remaining notes are on the crystal's structure and ground state.", "Learned potentials relaxed some other structures of this formula and put them higher, and DFT didn't calculate them, so one may still be lower."]}, "run_times": {"this_property": ["HSE06 single point with band energies (4 atoms, 245 k-points, bands at 13 k-points): 12 s on 16 vCPUs (AMD EPYC)."]}}